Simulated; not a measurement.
{"formula": "Ti9NbAl2", "space_group": "P4/mmm", "property": "magnetic ground state among collinear orders", "method": {"name": "r²SCAN", "program": "dft", "known_error": "On metals with no moment on V to Ni or in an f shell in our tests, it told rightly whether a magnet has a net moment or is an antiferromagnet in 4 of 7, gave moments to 7 of 18 that have no magnetic order, and made weak magnets' moments several times too large. Its competing phases and elements may have used any of our builds. Put on one zero, their energies agreed within 0.13 meV per atom in nine of ten, but about one magnetic run in fifty ended in another state."}, "notes": ["The moments are spins alone, and a site's is that within a sphere whose radius is about 0.4 of its atom's shortest bond.", "A label such as Ti2 counts that element's sites, in the structure's order."], "caution": "Some of these results are doubtful; see the notes after them.", "structure": {"cell": {"a": 4.054, "c": 12.332}, "sites": [["Ti", "1a", 0, 0, 0], ["Ti", "2e", 0, 0.5, 0.5], ["Ti", "2g", 0, 0, 0.3379], ["Ti", "4i", 0, 0.5, 0.172], ["Nb", "1c", 0.5, 0.5, 0], ["Al", "2h", 0.5, 0.5, 0.3351]], "relaxed_in": "r²SCAN", "starting_structure": "a calculated one from the Alexandria database"}, "values": {"magnetic_order": "antiferromagnetic", "kind_of_order_is_decided_in_this_method": true, "net_moment_μB_per_formula_unit": 0.0, "site_moments_μB": {"Ti2": [0.45, -0.45], "Ti4": [0.17, -0.17]}, "list_of_orders": [{"order": "spins opposed in half of the Ti2–Ti3 pairs at 2.85 Å and all of the Ti2–Ti2 pairs at 2.87 Å", "energy_meV_per_magnetic_atom": -7.2}, {"order": "the ground state's order (spins opposed in all of the Ti2–Ti2 pairs at 2.87 Å)", "energy_meV_per_magnetic_atom": -7.1}, {"order": "spins opposed in all of the Ti2–Ti3 pairs at 2.85 Å and none of the Ti2–Ti2 pairs at 2.87 Å (0.2 μB on only half of the Ti)", "energy_meV_per_magnetic_atom": -1.8}, {"order": "no moments", "energy_meV_per_magnetic_atom": 0}]}, "ground_state": {"method": "r²SCAN", "program": "dft", "energy_above_hull_meV_per_atom": 63}, "notes_on_the_results": {"notes": ["By their coarse meshes of k-points, the list's energies can be several meV off.", "With no atom moved, an order that alternates from cell to cell lies 12 meV per magnetic atom lower than the order that the search found.", "Spins are opposed in all of the Ti2–Ti2 pairs at 2.87 Å and in none at 4.05 Å. The spins form alternating (100) layers, 2.0 Å apart. DFT often gives a metal weak moments that the real one lacks, so this one's may not be real.", "This is the lowest state found from 13 collinear starts. The list's distances and energies, per magnetic atom, are from rougher runs with fewer k-points, on the structure relaxed from parallel spins. With the full k-points, and relaxed only where that promised a gain, this state lies 6.7 meV per magnetic atom below the state without moments. Relaxing this order promised next to no gain, so its structure is the one to which the parallel start relaxed. The order that is lowest in the list has no final run to set against this one, so the pattern of the opposed spins is in doubt. The atoms that count as magnetic here are 2/9 of the Ti."]}}